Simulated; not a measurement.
{"formula": "Na2LiIrH6", "space_group": "P-3m1", "property": "Bader charges", "method": {"name": "r²SCAN, with Bader's analysis of the density", "program": "our DFT code", "known_error": "In our tests on over 100 crystals, our DFT code's and VASP's mean charges of an element differed by 0.01 e in the median, and by about 0.3 e at most, in perchlorates, where our DFT code's match a calculation with all the electrons."}, "notes": ["A Bader charge is not an oxidation state: in a salt it's usually smaller, and in an alloy it also counts how the atoms share the space.", "Our own script averages the atoms' charges, and gives any maximum of the density on a bond between two like atoms of a non-metal or metalloid to those atoms.", "The values leave out spin–orbit coupling.", "The remaining notes are on the crystal's structure and ground state.", "The gap in r²SCAN is typically 20 to 30% too narrow, by our tests.", "With spin–orbit coupling a gap in r²SCAN is usually too narrow, so it needn't be nearer the real one than the gap without."], "values": {"mean_charges_e": {"Na": 0.86, "Li": 0.88, "Ir": -0.08, "H": -0.42}, "mean_basin_volumes_Å3": {"Na": 10.1, "Li": 3.6, "Ir": 21.1, "H": 11.7}}, "structure": {"cell": {"a": 5.199, "c": 4.993}, "sites": [["Na", "2d", "1/3", "2/3", 0.357], ["Li", "1a", 0, 0, 0], ["Ir", "1b", 0, 0, 0.5], ["H", "6i", 0.1496, 0.8504, 0.6986]], "relaxed_in": "r²SCAN", "starting_structure": "a calculated one from the Alexandria database"}, "ground_state": {"method": "r²SCAN", "program": "our DFT code", "energy_above_hull_meV_per_atom": 0, "magnetic_order": "none"}, "run_times": {"this_property": ["Our DFT code, r²SCAN single point with Bader charges (10 atoms, 384 k-points): 11 s on 4 vCPUs (Intel Xeon)."]}}